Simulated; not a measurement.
{"formula": "CrSeS", "space_group": "P2_1/m", "property": "one free layer's structure and bands, and the energy to peel it off the crystal", "method": {"name": "r²SCAN+rVV10", "program": "dft", "known_error": "Layers with moments or a Hubbard U are all but untested against measurement, and in our tests of r²SCAN+rVV10 on others its exfoliation energies lay within the wide scatter of measurements for three crystals and 35% under the one measurement for a fourth, and of gapless layers only graphene has been compared, whose work function it put 0.3 eV too low."}, "notes": ["Energies are for each Å² that the layer has in the crystal.", "The layer's values leave out spin–orbit coupling.", "The free layer keeps the order of spins that it has within the crystal, and no other was tried.", "r²SCAN can give a metal moments that the real one lacks, so the layer's may be false, and so may the bands that it has with them.", "The shortest contact between the crystal's layers is Se–Se.", "The layer was relaxed with about 14 Å of vacuum between its images, keeping its symmetry, and wasn't tested for distortions or unstable vibrations. Its cell is converged to about 0.3% by its stress, with any steps made between relaxations in fixed cells.", "The space group and the ground state are the bulk crystal's, as are the sizes of the errors in the later notes, though their warnings about the method hold for the layer too.", "The remaining notes are on the crystal's structure and ground state.", "Without a U, r²SCAN+rVV10 can turn an insulating sulfide or selenide with moments into a metal, as r²SCAN did GaV₄S₈ in our tests, though most such metals had no gap in HSE06 either.", "r²SCAN+rVV10 can give a metal moments that are too large, or that the real one lacks, and can choose the wrong order."], "caution": "The crystal's structure or ground state is in some doubt; see the notes after the results.", "values": {"exfoliation_energy_meV_per_Å2": 28.2, "exfoliation_energy_meV_per_atom": 96, "layer_band_gap_eV": 0.0, "layer_states_at_fermi_level_per_eV_per_atom": 0.49, "layer_work_function_eV": 6.08, "layer_magnetic_order": "ferromagnetic", "layer_net_moment_μB_per_formula_unit": 2.18, "layer_thickness_between_outermost_nuclei_Å": 2.88, "layer_strain_when_freed_percent": {"least": -2.9, "greatest": -1.9}, "layer_spacing_in_the_crystal_Å": 5.5, "shortest_contact_between_layers_Å": 3.37}, "structure": {"free_layer": {"layer_group_in_its_standard_setting": "p2_1/m11", "cell": {"a": 3.361, "b": 5.817, "gamma": 90.0}, "columns": ["element", "x", "y", "height_Å", "moment_within_its_sphere_μB"], "atoms": [["Cr", 0.25, 0.7794, -0.013, 2.37], ["Cr", 0.75, 0.2206, 0.013, 2.37], ["Se", 0.25, 0.4206, -1.423, -0.2], ["Se", 0.75, 0.5794, 1.423, -0.2], ["S", 0.75, 0.9145, -1.441, -0.17], ["S", 0.25, 0.0855, 1.441, -0.17]], "relaxed_in": "r²SCAN+rVV10"}, "bulk_crystal": {"cell": {"a": 5.99, "b": 3.424, "c": 5.499, "beta": 89.48}, "sites": [["Cr", "2e", 0.2242, 0.25, 0.0042], ["Se", "2e", 0.5751, 0.25, 0.2488], ["S", "2e", 0.9173, 0.25, 0.7495]], "relaxed_in": "r²SCAN+rVV10", "starting_structure": "a calculated one from the Alexandria database"}}, "ground_state": {"method": "r²SCAN+rVV10", "program": "dft", "energy_above_hull_meV_per_atom": 103, "magnetic_order": "ferromagnetic"}, "notes_on_the_results": {"notes": ["The remaining notes are on the crystal's structure and ground state.", "The crystal's relaxation moved far from the starting structure."]}, "run_times": {"this_property": ["r²SCAN+rVV10 single point, 11 runs (6 atoms, spin-polarised): from 15 s (170 k-points, cell with vacuum) to 54 s (1,920 k-points) on 16 vCPUs (AMD EPYC), summing to 5.7 min.", "r²SCAN+rVV10 relaxation in a fixed cell, 5 runs (6 atoms, 160 k-points, spin-polarised, cell with vacuum): from 18 s to 22 s (both of those: 5 steps) on 16 vCPUs (AMD EPYC), summing to 99 s.", "r²SCAN+rVV10 single point with band energies (6 atoms, 170 k-points, bands at 212 k-points, spin-polarised, cell with vacuum): 22 s on 16 vCPUs (AMD EPYC).", "Together these used 2.1 vCPU-hours."]}}